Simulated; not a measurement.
{"formula": "RbHSeO4", "space_group": "P2_12_12_1", "property": "effective masses", "method": {"name": "r²SCAN without spin–orbit coupling or phonons, as the bare bands' conductivity masses, averaged over each edge's carriers at 300 K", "program": "The DFT code and BoltzTraP2 26.3.1", "known_error": "We have no test on bands as narrow as its holes', whose masses depend strongly on the functional, and whose real carriers often hop as small polarons, while in our tests the electrons' masses of 12 semiconductors were 8% off HSE06's."}, "notes": ["A carrier's mass is the harmonic mean over directions.", "The distance to the next band is the least at one k-point, among the states within 0.1 eV of the edge.", "A density-of-states mass gives the effective density of states at 300 K, and can lie under the conductivity mass where a band isn't parabolic.", "Values are capped at 50 mₑ. A heavier mass is only rough, and the interpolation's noise can make it far too light.", "Coordinates of k are in the reciprocal axes of the conventional cell.", "The remaining notes are on the crystal's structure and ground state.", "The gap in r²SCAN is typically 20 to 30% too narrow, by our tests."], "values": {"electron_mass_mₑ": 0.65, "electron_masses_by_direction_mₑ": {"along a": 0.61, "along c": 0.68, "along b": 0.68}, "electron_density_of_states_mass_mₑ": 0.64, "effective_density_of_conduction_states_at_300_K_per_cm3": 1.3e+19, "conduction_bottom_at": "Γ", "distance_to_the_next_conduction_band_eV": 0.52, "hole_mass_mₑ": "over 50", "hole_masses_by_direction_mₑ": {"along a": 45, "along c": "over 50", "along b": "over 50"}, "hole_density_of_states_mass_mₑ": 33, "effective_density_of_valence_states_at_300_K_per_cm3": 4.7e+21, "valence_top_at": "near k = (0.44, 0, 0)", "distance_to_the_next_valence_band_eV": 0.0}, "structure": {"cell": {"a": 4.596, "b": 7.524, "c": 12.95}, "sites": [["Rb", "4a", 0.1817, 0.0493, 0.3777], ["H", "4a", 0.2176, 0.828, 0.6133], ["Se", "4a", 0.2307, 0.4613, 0.8746], ["O", "4a", 0.0166, 0.6727, 0.3299], ["O", "4a", 0.0292, 0.8202, 0.5722], ["O", "4a", 0.078, 0.5751, 0.7832], ["O", "4a", 0.1575, 0.4188, 0.4709]], "relaxed_in": "r²SCAN", "starting_structure": "a calculated one from the Materials Project"}, "ground_state": {"method": "r²SCAN", "program": "dft", "energy_above_hull_meV_per_atom": 0, "magnetic_order": "none"}, "notes_on_the_results": {"notes": ["The valence band comes within 0.02 eV of its top at Γ too.", "Holes, whose edge lies at a point near k = (0.44, 0, 0): 44.6 mₑ along a, 68 along c and 86 along b, with a harmonic mean of 62. Their band comes within 0.02 eV of that edge at Γ, where the gap counts as direct. Their density-of-states mass, with all bands and valleys, is 32.8 mₑ. At the edge's own wavevector, the next band lies 0.02 eV lower. Among the states within 0.1 eV of the edge, that vertical distance falls to zero."]}, "run_times": {"this_property": ["r²SCAN single point with band energies, 6 runs (28 atoms, 24 k-points): from 16 s (bands at 22 k-points) to 65 s (bands at 320 k-points) on 16 vCPUs (AMD EPYC), summing to 3.5 min.", "r²SCAN single point with band energies (28 atoms, 24 k-points, bands at 1 k-point): 18 s on 4 vCPUs (AMD EPYC).", "BoltzTraP2, band interpolation and Boltzmann transport (28 atoms, 14 bands, 240 irreducible k-points): 12 s on 4 vCPUs (AMD EPYC).", "Together these used 58 vCPU-minutes."]}}